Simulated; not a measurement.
{"formula": "CsAuI3", "space_group": "I4/mmm", "property": "lattice thermal conductivity", "of": {"temperature_K": 600}, "method": {"name": "the phonons' Boltzmann equation with three-phonon, four-phonon and isotope scattering, and wave-like tunnelling between branches, on forces from r²SCAN+rVV10", "program": "The DFT code, phono3py 4.13 and FourPhonon 1.3, with our own scripts for the force constants", "known_error": "In our tests near 300 K, some in PBEsol, crystals that were too anharmonic for this method or had imaginary modes came out at 0.3 to 4 times the measured value."}, "notes": ["An element's sites are numbered in the order in which the structure lists them.", "Wavevectors q are in the reciprocal axes of the conventional cell.", "The values leave out spin–orbit coupling."], "caution": "Some of these results are doubtful; see the notes after them.", "structure": {"cell": {"a": 8.216, "c": 11.992}, "sites": [["Cs", "4d", 0, 0.5, 0.25], ["Au", "2a", 0, 0, 0], ["Au", "2b", 0, 0, 0.5], ["I", "4e", 0, 0, 0.2183], ["I", "8h", 0.2689, 0.2689, 0]], "relaxed_in": "r²SCAN+rVV10", "starting_structure": "a measured one from the Crystallography Open Database"}, "values": {"conductivity_W_per_m_K": null}, "ground_state": {"method": "r²SCAN+rVV10", "program": "dft", "energy_above_hull_meV_per_atom": 0, "magnetic_order": "none"}, "notes_on_the_results": {"notes": ["The conductivity isn't settled, since in displacements as large as thermal motion's at 600 K the cubic forces are 34.4% of the harmonic ones, and we trust force constants of the lattice at rest only up to 30%. The fitted force constants give no imaginary phonon.", "Its phonons' widths are on average 33.3% of their frequencies, counting none as over 100%, where we trust this perturbation theory only up to 8%. Without four-phonon scattering, whose calculated rates are unsure once they are so high, the mean width would be 10.1%. The solution itself came to 0.14 W/(m K), as a mean over directions. That and the figures below may be far off, and count as no values. In our tests, crystals that were too anharmonic mostly came out at 0.4 to 0.9 times their measured conductivities, but CuI at 4 times. The force constants were fitted to the forces in 82 randomly displaced supercells, with Born charges found by perturbation theory with r²SCAN.", "By direction, the solution came to 0.15 W/(m K) in the plane of a and b, and 0.12 along c.", "The heat capacity is 1.02 MJ/(m³ K). In displacements as large as classical thermal motion's, the cubic forces are 34% of the harmonic ones. The strongest bonds set that figure, which says little of a loosely held atom. Over all the modes, most of which carry little heat, the phonons' widths are on average 33.3% of their frequencies, and would be 10.1% without four-phonon scattering. Four-phonon collisions make 38% of the scattering of those that carry the heat.", "Half of the heat is carried by phonons below 17 cm⁻¹, and nine tenths below 105, in a spectrum that reaches 193 and whose widest gap runs from 155 to 172. Half is carried by free paths of over 1.9 nm, in modes that hold 1.1% of the heat capacity. Half is carried by phonons that are faster than 1.2 km/s, and half by those that live longer than 1.6 ps. These medians follow whichever modes still carry the heat, so more scattering can raise them.", "By frequency, in steps of 20 cm⁻¹ from zero, the shares of the heat are 57, 25, 5, 1, 1, 4 and 4%, with 3% above 140. By branch, counted from the lowest at each wavevector, the first 6 carry 21, 30, 22, 1, 3 and 3%, and the other 24 together 21%.", "These are the 8 modes with the largest shares of the heat on this mesh of 810 wavevectors, each with its number of equivalent wavevectors, its frequency, speed and lifetime, and their joint share: branch 3 at q = (1/9, 0, 0), ×4, 10 cm⁻¹, 2.2 km/s, 7.0 ps, 5.0%; branch 2 at q = (1/9, 0, 0), ×4, 6 cm⁻¹, 1.4 km/s, 14 ps, 3.8%; branch 3 at q = (1/9, 0, 1/5), ×8, 14 cm⁻¹, 2.1 km/s, 2.7 ps, 3.4%; branch 2 at q = (1/9, 0, 1/5), ×8, 10 cm⁻¹, 1.7 km/s, 4.2 ps, 3.4%; branch 3 at q = (1/9, 1/9, 0), ×4, 15 cm⁻¹, 2.4 km/s, 4.5 ps, 3.2%; branch 3 at q = (0, 0, 1/5), ×2, 13 cm⁻¹, 2.4 km/s, 5.8 ps, 3.0%; branch 3 at q = (1/9, 1/9, 1/5), ×8, 17 cm⁻¹, 2.1 km/s, 2.3 ps, 2.4%; branch 2 at q = (2/9, 1/9, 1/5), ×16, 15 cm⁻¹, 1.6 km/s, 2.1 ps, 2.2%. The modes nearest Γ also stand for the longer waves that the mesh misses, so their shares, and those of the lowest frequencies, depend on the mesh. The four-phonon rates are sampled at random, so the lifetime and share of a mode that is scattered mostly that way can be far off.", "It would be 41% higher without four-phonon scattering, the same with one isotope of each element, and the same by relaxation times. Tunnelling between modes gives 57% of it, or 0.08 W/(m K), which is left out of the shares of the heat above. Our own correction for the longest sound waves, which phono3py's mesh samples poorly, gives 5% of the conductivity. In grains of 100 nm, whose walls scatter every phonon, it is 0.13 W/(m K), or 93% as much. That includes 0.08 W/(m K) of tunnelling, which was calculated again with the walls' scattering added to the modes' widths. Of the heat in those grains, tunnelling aside, half is carried below 18 cm⁻¹ and nine tenths below 106, and the lowest three branches carry 71%. With tunnelling, the conductivity within such a grain is 0.14 W/(m K) along a, 0.14 along b and 0.11 along c. Tunnelling isn't calculated again for the mean values without four-phonon scattering and with one isotope of each element, but is held at 0.08 W/(m K).", "By the fitted force constants, the lowest optical mode at Γ is 24 cm⁻¹, moving the atoms mostly perpendicular to c, with 100% of its kinetic energy on I (100% on I2); and the lowest mode of the waves that double the cell, at the zone-boundary point q = (0, 0, 1), is 19 cm⁻¹, moving the atoms mostly perpendicular to c, with 61% of its kinetic energy on I (42% on I2 and 19% on I1) and 37% on Au (19% on Au1 and 18% on Au2). Under 40 cm⁻¹ the fit can be off by tens of cm⁻¹, and can hide a weak instability. A mode can be low because its atoms are heavy, so these shares needn't show which atom is held most loosely.", "At 600 K its phonons are strongly damped. Heat then also shifts their frequencies, which is left out, and can change the value by a third or more.", "A separate calculation of its harmonic spectrum, by frozen waves, found no imaginary mode at its own wavevectors.", "The remaining notes are on the crystal's structure and ground state.", "Only estimates put some other structures of this formula higher, so one may still be lower. They rest partly on a stored DFT result in the DFT code's r²SCAN, shifted by a fit to the scale of the DFT code's r²SCAN+rVV10, and partly on a structure that a learned potential relaxed, and DFT didn't.", "In our tests on compounds of Rh, Ir, Pd, Pt or Au with oxygen or a halogen, so narrow a gap in r²SCAN+rVV10 was typically 45 to 65% narrower than HSE06's, which may itself be too wide."]}, "run_times": {"this_property": ["Drawing of randomly displaced supercells: 1 s on 4 vCPUs (AMD EPYC).", "r²SCAN+rVV10 single point, 84 runs: from 15 s (30 atoms, 12 k-points) to 70 s (50 atoms, 12 k-points) on 16 vCPUs, summing to 44 min.", "r²SCAN+rVV10 single point, 2 runs (30 atoms, 4 k-points): 22 to 23 s each on 4 vCPUs (AMD EPYC).", "r²SCAN DFPT permittivity and Born charges with their ground state (10 atoms, 5×5×5 k-mesh, 9×9×9 k-mesh for the density and further k-points of its own for the field's response): 91 s on 16 vCPUs (AMD EPYC).", "phono3py and FourPhonon, phonon Boltzmann transport with three-phonon scattering and randomly sampled four-phonon processes, after a fit of force constants to given forces (10 atoms, 810 three-phonon q-points): 3.8 min on 16 vCPUs (AMD EPYC).", "Together these used 13 vCPU-hours."]}}